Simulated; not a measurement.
{"formula": "Bi2O3", "space_group": "P2_1/c", "property": "orbital make-up of the electronic states", "method": {"name": "r²SCAN, with Löwdin's projections of the states", "program": "our DFT code", "known_error": "In our tests on 61 crystals, our DFT code and VASP agreed within 0.05 eV on a centre and 1 point on a share nine times in ten, but another choice of orbitals often changes a share by 10 to 60% of itself, and typically moves a centre by 0.1 eV, or by 0.3 for an early metal's d and 0.7 for a metal's p."}, "notes": ["Our DFT code projects the states on free atoms' orbitals, made orthogonal by Löwdin's method, and our own script averages over energy, so counts and shares are approximate.", "A shell's centre is the mean energy of the middle 80% of its filled states, over all its element's atoms, and its marks are the means around their 10% and 90% points. Its count includes its share of the bonds, so a formally empty shell has one too.", "What a shell has below the lowest energy that is counted, as in the 2s bands of N, O and F, is left out, so its count can be short.", "Energies are from the valence-band top, and states are counted down to −12 eV, or −17 for Bi 6s. A shell may have gaps between its marks, so its centre is a mean and needn't be a level. Weight in a distant band can pull a mark far out, and the centre too.", "The shares of the highest filled and the lowest empty state are means over any states that are degenerate with them. Those within 0.3 eV can differ, since a flatter band nearby can outweigh that state.", "The rest of the states lies in shells that aren't named, such as most elements' outer s, or in no orbital, as between the atoms.", "These states are calculated without spin–orbit coupling, which would split Bi 6p.", "The remaining notes are on the crystal's structure and ground state.", "With spin–orbit coupling a gap in r²SCAN is usually too narrow, so it needn't be nearer the real one than the gap without."], "caution": "The crystal's structure or ground state is in some doubt; see the notes after the results.", "values": {"filled_shells": {"Bi 6s": {"electrons_per_atom": 1.7, "centre_eV": -8.41, "lower_mark_eV": -10.2, "upper_mark_eV": -1.3}, "Bi 6p": {"electrons_per_atom": 1.4, "centre_eV": -3.47, "lower_mark_eV": -5.1, "upper_mark_eV": -1.3}, "O 2p": {"electrons_per_atom": 5.0, "centre_eV": -2.51, "lower_mark_eV": -5.7, "upper_mark_eV": -0.8}}, "shares_within_0.3_eV_of_the_valence_band_top_percent": {"O 2p": 74, "Bi 6s": 15, "Bi 6p": 9, "the rest": 2}, "shares_within_0.3_eV_of_the_conduction_band_bottom_percent": {"Bi 6p": 65, "O 2p": 17, "Bi 6s": 4, "the rest": 14}, "shares_of_the_highest_filled_state_percent": {"O 2p": 74, "Bi 6s": 16, "Bi 6p": 8, "the rest": 2}, "shares_of_the_lowest_empty_state_percent": {"Bi 6p": 65, "O 2p": 17, "Bi 6s": 4, "the rest": 14}}, "structure": {"cell": {"a": 9.309, "b": 7.342, "c": 10.114, "beta": 102.54}, "sites": [["Bi", "4e", 0.073, 0.1275, 0.1643], ["Bi", "4e", 0.2103, 0.5943, 0.0732], ["Bi", "4e", 0.2909, 0.1152, 0.9335], ["Bi", "4e", 0.4149, 0.5958, 0.8189], ["O", "4e", 0.0712, 0.1324, 0.825], ["O", "4e", 0.2163, 0.5614, 0.5748], ["O", "4e", 0.2217, 0.0466, 0.3434], ["O", "4e", 0.2683, 0.1966, 0.6136], ["O", "4e", 0.3068, 0.6419, 0.2838], ["O", "4e", 0.4187, 0.6481, 0.0304]], "relaxed_in": "r²SCAN", "starting_structure": "a calculated one from the Materials Project"}, "ground_state": {"method": "r²SCAN", "program": "our DFT code", "energy_above_hull_meV_per_atom": 10, "magnetic_order": "none"}, "notes_on_the_results": {"notes": ["The remaining notes are on the crystal's structure and ground state.", "The crystal lies 10 meV per atom above another structure of this formula, a measured one (COD 1526458) in space group P2_1/c too but with its atoms arranged differently.", "The ground state's band edges weren't searched for again with spin–orbit coupling, so its gap with that may be too wide.", "Without spin–orbit coupling, a wide gap in r²SCAN of an oxide of Bi is typically within about 10% of the measured edge of absorption."]}, "run_times": {"this_property": ["Our DFT code, r²SCAN single point with density of states (40 atoms, 36 k-points, 288-point k-mesh for the density of states): 2.4 min on 16 vCPUs (AMD EPYC)."]}}